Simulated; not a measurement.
{"material": "amorphous Si₀.₇Zr₀.₃O₂ on 4H-SiC", "family": "amorphous insulators on GaN and silicon carbide", "design": {"channel": "4H-SiC", "host": "Si", "guest": "Zr", "share": 0.3, "nitrogen": 0}, "what": "one periodic stack of amorphous Si₀.₇Zr₀.₃O₂ and 4H-SiC(0001), with two interfaces", "formula": "Zr10C120H24O80Si144", "method": "Quenched from the melt with the learned potential PET-MAD, and partly relaxed in r²SCAN with the channel's inner planes held. The barriers use this stack's line-up, HSE06 edges for the channel, and dielectric-dependent PBE0 edges for the vibrating glass. The channel is two mirrored halves, whose backs are capped with hydrogen and face each other across a gap.", "check_against_measurements": {"summary": "Barriers for holes were compared with 18 photoemission values from three groups, mostly of simple oxides on GaN. A change of insulator within one group's values was 0.63 eV off, against 1.03 eV for predicting no change, but among the metal oxides alone it was hardly better than predicting no change. Barriers for electrons failed the same check (1.6 eV off, no better than no change), and oxynitrides, the interface's own dipole and the other properties are unchecked.", "properties": {"barrier for holes": {"bar": "missed, with an error in a change of 0.63 eV, where 0.5 was allowed and predicting no change gives 1.03", "least_change_taken_as_resolved": "0.65 eV"}}, "failed": {"barrier for electrons": "an error in a change of 1.63 eV, against a bar of 0.50 and 1.60 for predicting no change"}}, "known_limit": "Against 12 measured cases on GaN and SiC, ten of this method's conduction edges were within about 0.8 eV, as often high as low. MgO's was about 3 eV too low, and that of an oxide of Al and Ti 1.5 eV too high. So a change in the barrier for electrons between insulators was no better than predicting none.", "caveats": ["By our own rule, a cell is partly crystallised if its cations' strongest Bragg peak is over half a perfect crystal's. Glassy ones have 0.15 to 0.4 of it, and some lie between.", "The hybrid's gaps of these glasses can miss those of real films by about 2 eV either way. Silica's is 9.9 eV against a measured 8.9 (Afanas'ev and Stesmans, 2000), and MgO's barriers on GaN are 2.3 eV for holes and 0.1 for electrons, against a measured 1.2 and 2.8 (Supardan and colleagues, 2019)."], "against_photoemission": "This very pair wasn't compared. In the check's SiO₂ on 4H-SiC, the insulator's conduction edge over the channel's valence edge is 0.13 eV above one group's measured value, and the barrier for holes is 0.88 eV above one group's measured value. This design may miss by another amount.", "quench_ps": 13.8, "partly_crystallised": false, "strongest_bragg_peak_of_the_cations": 0.221, "barriers_ev": {"electrons": 1.805, "holes": 3.249}, "r2scan_gap_at_one_k_point_ev": 2.609, "largest_force_left_ev_angstrom": 0.158, "structure_from_learned_potential": {"lattice_angstrom": [[9.228, 5.328, 0.0], [-9.228, 5.328, 0.0], [0.0, 0.0, 47.616]], "sites_fractional": [["Si", 0.9985, 0.5018, 0.5728], ["Si", 0.1622, 0.8362, 0.5754], ["Si", 0.9995, 0.0073, 0.5757], ["Si", 0.163, 0.3372, 0.5751], ["Si", 0.3291, 0.6676, 0.5762], ["Si", 0.3311, 0.1666, 0.5751], ["Si", 0.4899, 0.4979, 0.5757], ["Si", 0.6759, 0.8388, 0.579], ["Si", 0.5033, 0.0034, 0.5771], ["Si", 0.6628, 0.3348, 0.575], ["Si", 0.8255, 0.6577, 0.5757], ["Si", 0.8367, 0.1763, 0.5765], ["C", 0.1655, 0.6714, 0.5619], ["C", 0.3341, 0.0002, 0.5629], ["C", 0.1661, 0.1699, 0.5624], ["C", 0.3288, 0.5021, 0.5618], ["C", 0.5037, 0.8349, 0.565], ["C", 0.4964, 0.3345, 0.562], ["C", 0.6626, 0.667, 0.5639], ["C", 0.8325, 0.0057, 0.5632], ["C", 0.6669, 0.1694, 0.563], ["C", 0.8303, 0.4985, 0.5609], ["C", 0.9928, 0.8334, 0.5633], ["C", 0.9989, 0.3352, 0.5605], ["Si", 0.1668, 0.6678, 0.5225], ["Si", 0.3339, 0.9998, 0.523], ["Si", 0.1665, 0.1674, 0.5227], ["Si", 0.3324, 0.5003, 0.5226], ["Si", 0.5014, 0.8337, 0.5239], ["Si", 0.4992, 0.3336, 0.5226], ["Si", 0.6658, 0.6672, 0.5234], ["Si", 0.8327, 0.0009, 0.5232], ["Si", 0.6669, 0.1671, 0.523], ["Si", 0.8326, 0.4996, 0.522], ["Si", 0.9983, 0.8331, 0.5231], ["Si", 0.9996, 0.333, 0.5219], ["C", 0.1667, 0.5, 0.5095], ["C", 0.3333, 0.8333, 0.5095], ["C", 0.1667, 1.0, 0.5095], ["C", 0.3333, 0.3333, 0.5095], ["C", 0.5, 0.6667, 0.5095], ["C", 0.5, 0.1667, 0.5095], ["C", 0.6667, 0.5, 0.5095], ["C", 0.8333, 0.8333, 0.5095], ["C", 0.6667, 1.0, 0.5095], ["C", 0.8333, 0.3333, 0.5095], ["C", 0.0, 0.6667, 0.5095], ["C", 0.0, 0.1667, 0.5095], ["Si", 0.1667, 0.5, 0.4698], ["Si", 0.3333, 0.8333, 0.4698], ["Si", 0.1667, 1.0, 0.4698], ["Si", 0.3333, 0.3333, 0.4698], ["Si", 0.5, 0.6667, 0.4698], ["Si", 0.5, 0.1667, 0.4698], ["Si", 0.6667, 0.5, 0.4698], ["Si", 0.8333, 0.8333, 0.4698], ["Si", 0.6667, 1.0, 0.4698], ["Si", 0.8333, 0.3333, 0.4698], ["Si", 0.0, 0.6667, 0.4698], ["Si", 0.0, 0.1667, 0.4698], ["C", 0.1667, 0.6667, 0.4565], ["C", 0.3333, 0.0, 0.4565], ["C", 0.1667, 0.1667, 0.4565], ["C", 0.3333, 0.5, 0.4565], ["C", 0.5, 0.8333, 0.4565], ["C", 0.5, 0.3333, 0.4565], ["C", 0.6667, 0.6667, 0.4565], ["C", 0.8333, 0.0, 0.4565], ["C", 0.6667, 0.1667, 0.4565], ["C", 0.8333, 0.5, 0.4565], ["C", 0.0, 0.8333, 0.4565], ["C", 0.0, 0.3333, 0.4565], ["Si", 0.1667, 0.6667, 0.4169], ["Si", 0.3333, 0.0, 0.4169], ["Si", 0.1667, 0.1667, 0.4169], ["Si", 0.3333, 0.5, 0.4169], ["Si", 0.5, 0.8333, 0.4169], ["Si", 0.5, 0.3333, 0.4169], ["Si", 0.6667, 0.6667, 0.4169], ["Si", 0.8333, 0.0, 0.4169], ["Si", 0.6667, 0.1667, 0.4169], ["Si", 0.8333, 0.5, 0.4169], ["Si", 0.0, 0.8333, 0.4169], ["Si", 0.0, 0.3333, 0.4169], ["C", 1.0, 0.5, 0.4038], ["C", 0.1667, 0.8333, 0.4038], ["C", 0.0, 0.0, 0.4038], ["C", 0.1667, 0.3333, 0.4038], ["C", 0.3333, 0.6667, 0.4038], ["C", 0.3333, 0.1667, 0.4038], ["C", 0.5, 0.5, 0.4038], ["C", 0.6667, 0.8333, 0.4038], ["C", 0.5, 1.0, 0.4038], ["C", 0.6667, 0.3333, 0.4038], ["C", 0.8333, 0.6667, 0.4038], ["C", 0.8333, 0.1667, 0.4038], ["Si", 1.0, 0.5, 0.364], ["Si", 0.1667, 0.8333, 0.364], ["Si", 0.0, 0.0, 0.364], ["Si", 0.1667, 0.3333, 0.364], ["Si", 0.3333, 0.6667, 0.364], ["Si", 0.3333, 0.1667, 0.364], ["Si", 0.5, 0.5, 0.364], ["Si", 0.6667, 0.8333, 0.364], ["Si", 0.5, 1.0, 0.364], ["Si", 0.6667, 0.3333, 0.364], ["Si", 0.8333, 0.6667, 0.364], ["Si", 0.8333, 0.1667, 0.364], ["C", 0.1667, 0.6667, 0.3508], ["C", 0.3333, 0.0, 0.3508], ["C", 0.1667, 0.1667, 0.3508], ["C", 0.3333, 0.5, 0.3508], ["C", 0.5, 0.8333, 0.3508], ["C", 0.5, 0.3333, 0.3508], ["C", 0.6667, 0.6667, 0.3508], ["C", 0.8333, 0.0, 0.3508], ["C", 0.6667, 0.1667, 0.3508], ["C", 0.8333, 0.5, 0.3508], ["C", 0.0, 0.8333, 0.3508], ["C", 0.0, 0.3333, 0.3508], ["H", 0.1667, 0.6667, 0.3283], ["H", 0.3333, 0.0, 0.3283], ["H", 0.1667, 0.1667, 0.3283], ["H", 0.3333, 0.5, 0.3283], ["H", 0.5, 0.8333, 0.3283], ["H", 0.5, 0.3333, 0.3283], ["H", 0.6667, 0.6667, 0.3283], ["H", 0.8333, 0.0, 0.3283], ["H", 0.6667, 0.1667, 0.3283], ["H", 0.8333, 0.5, 0.3283], ["H", 0.0, 0.8333, 0.3283], ["H", 0.0, 0.3333, 0.3283], ["Si", 0.0038, 0.5053, 0.001], ["Si", 0.1769, 0.8414, 0.9996], ["Si", 0.0003, 0.9957, 0.9987], ["Si", 0.169, 0.337, 0.0006], ["Si", 0.338, 0.6704, 0.0024], ["Si", 0.3408, 0.172, 0.999], ["Si", 0.4982, 0.5017, 0.0002], ["Si", 0.6689, 0.8373, 0.9996], ["Si", 0.508, 0.0064, 0.9995], ["Si", 0.6736, 0.3407, 0.9996], ["Si", 0.8357, 0.669, 0.001], ["Si", 0.8396, 0.1688, 0.001], ["C", 0.1711, 0.6722, 0.0133], ["C", 0.3409, 0.0064, 0.0129], ["C", 0.1678, 0.1663, 0.0112], ["C", 0.3352, 0.5012, 0.0147], ["C", 0.5041, 0.8384, 0.0136], ["C", 0.5044, 0.3387, 0.0129], ["C", 0.6665, 0.6682, 0.0124], ["C", 0.8374, 0.9999, 0.0134], ["C", 0.6725, 0.1725, 0.013], ["C", 0.837, 0.5045, 0.0139], ["C", 0.0052, 0.8347, 0.013], ["C", 0.0037, 0.3373, 0.0135], ["Si", 0.1673, 0.668, 0.053], ["Si", 0.3349, 0.0013, 0.0526], ["Si", 0.1665, 0.1661, 0.0521], ["Si", 0.3338, 0.4998, 0.0536], ["Si", 0.5011, 0.8347, 0.053], ["Si", 0.5007, 0.3343, 0.0527], ["Si", 0.6661, 0.6667, 0.0527], ["Si", 0.8341, 0.9997, 0.0529], ["Si", 0.6673, 0.1677, 0.0527], ["Si", 0.8336, 0.5005, 0.0532], ["Si", 0.0012, 0.8338, 0.0528], ["Si", 0.0006, 0.3339, 0.0531], ["C", 0.1667, 0.5, 0.066], ["C", 0.3333, 0.8333, 0.066], ["C", 0.1667, 1.0, 0.066], ["C", 0.3333, 0.3333, 0.066], ["C", 0.5, 0.6667, 0.066], ["C", 0.5, 0.1667, 0.066], ["C", 0.6667, 0.5, 0.066], ["C", 0.8333, 0.8333, 0.066], ["C", 0.6667, 1.0, 0.066], ["C", 0.8333, 0.3333, 0.066], ["C", 0.0, 0.6667, 0.066], ["C", 0.0, 0.1667, 0.066], ["Si", 0.1667, 0.5, 0.1058], ["Si", 0.3333, 0.8333, 0.1058], ["Si", 0.1667, 1.0, 0.1058], ["Si", 0.3333, 0.3333, 0.1058], ["Si", 0.5, 0.6667, 0.1058], ["Si", 0.5, 0.1667, 0.1058], ["Si", 0.6667, 0.5, 0.1058], ["Si", 0.8333, 0.8333, 0.1058], ["Si", 0.6667, 1.0, 0.1058], ["Si", 0.8333, 0.3333, 0.1058], ["Si", 0.0, 0.6667, 0.1058], ["Si", 0.0, 0.1667, 0.1058], ["C", 0.1667, 0.6667, 0.119], ["C", 0.3333, 0.0, 0.119], ["C", 0.1667, 0.1667, 0.119], ["C", 0.3333, 0.5, 0.119], ["C", 0.5, 0.8333, 0.119], ["C", 0.5, 0.3333, 0.119], ["C", 0.6667, 0.6667, 0.119], ["C", 0.8333, 0.0, 0.119], ["C", 0.6667, 0.1667, 0.119], ["C", 0.8333, 0.5, 0.119], ["C", 0.0, 0.8333, 0.119], ["C", 0.0, 0.3333, 0.119], ["Si", 0.1667, 0.6667, 0.1586], ["Si", 0.3333, 0.0, 0.1586], ["Si", 0.1667, 0.1667, 0.1586], ["Si", 0.3333, 0.5, 0.1586], ["Si", 0.5, 0.8333, 0.1586], ["Si", 0.5, 0.3333, 0.1586], ["Si", 0.6667, 0.6667, 0.1586], ["Si", 0.8333, 0.0, 0.1586], ["Si", 0.6667, 0.1667, 0.1586], ["Si", 0.8333, 0.5, 0.1586], ["Si", 0.0, 0.8333, 0.1586], ["Si", 0.0, 0.3333, 0.1586], ["C", 1.0, 0.5, 0.1717], ["C", 0.1667, 0.8333, 0.1717], ["C", 0.0, 0.0, 0.1717], ["C", 0.1667, 0.3333, 0.1717], ["C", 0.3333, 0.6667, 0.1717], ["C", 0.3333, 0.1667, 0.1717], ["C", 0.5, 0.5, 0.1717], ["C", 0.6667, 0.8333, 0.1717], ["C", 0.5, 1.0, 0.1717], ["C", 0.6667, 0.3333, 0.1717], ["C", 0.8333, 0.6667, 0.1717], ["C", 0.8333, 0.1667, 0.1717], ["Si", 1.0, 0.5, 0.2115], ["Si", 0.1667, 0.8333, 0.2115], ["Si", 0.0, 0.0, 0.2115], ["Si", 0.1667, 0.3333, 0.2115], ["Si", 0.3333, 0.6667, 0.2115], ["Si", 0.3333, 0.1667, 0.2115], ["Si", 0.5, 0.5, 0.2115], ["Si", 0.6667, 0.8333, 0.2115], ["Si", 0.5, 1.0, 0.2115], ["Si", 0.6667, 0.3333, 0.2115], ["Si", 0.8333, 0.6667, 0.2115], ["Si", 0.8333, 0.1667, 0.2115], ["C", 0.1667, 0.6667, 0.2248], ["C", 0.3333, 0.0, 0.2248], ["C", 0.1667, 0.1667, 0.2248], ["C", 0.3333, 0.5, 0.2248], ["C", 0.5, 0.8333, 0.2248], ["C", 0.5, 0.3333, 0.2248], ["C", 0.6667, 0.6667, 0.2248], ["C", 0.8333, 0.0, 0.2248], ["C", 0.6667, 0.1667, 0.2248], ["C", 0.8333, 0.5, 0.2248], ["C", 0.0, 0.8333, 0.2248], ["C", 0.0, 0.3333, 0.2248], ["H", 0.1667, 0.6667, 0.2472], ["H", 0.3333, 0.0, 0.2472], ["H", 0.1667, 0.1667, 0.2472], ["H", 0.3333, 0.5, 0.2472], ["H", 0.5, 0.8333, 0.2472], ["H", 0.5, 0.3333, 0.2472], ["H", 0.6667, 0.6667, 0.2472], ["H", 0.8333, 0.0, 0.2472], ["H", 0.6667, 0.1667, 0.2472], ["H", 0.8333, 0.5, 0.2472], ["H", 0.0, 0.8333, 0.2472], ["H", 0.0, 0.3333, 0.2472], ["O", 0.3888, 0.8576, 0.6535], ["O", 0.7047, 0.5088, 0.9184], ["O", 0.5262, 0.0191, 0.6111], ["O", 0.3294, 0.2957, 0.6534], ["O", 0.4169, 0.9633, 0.8089], ["Si", 0.0067, 0.3581, 0.6226], ["O", 0.2769, 0.7729, 0.9217], ["O", 0.1972, 0.9362, 0.721], ["O", 0.8452, 0.1562, 0.9672], ["O", 0.809, 0.3906, 0.8204], ["O", 0.0934, 0.6973, 0.6516], ["O", 0.1426, 0.3442, 0.6092], ["O", 0.716, 0.9669, 0.7067], ["O", 0.8769, 0.2499, 0.7799], ["O", 0.3212, 0.1573, 0.6087], ["O", 0.3009, 0.6588, 0.8752], ["Zr", 0.7286, 0.6579, 0.891], ["Zr", 0.2739, 0.6479, 0.6506], ["Zr", 0.8877, 0.4862, 0.9333], ["O", 0.8793, 0.0199, 0.6609], ["O", 0.1987, 0.8644, 0.9657], ["O", 0.2645, 0.7474, 0.7433], ["O", 0.3632, 0.1892, 0.9653], ["Si", 0.7353, 0.415, 0.8484], ["O", 0.9645, 0.1945, 0.7102], ["Zr", 0.3565, 0.1391, 0.8825], ["O", 0.0533, 0.5327, 0.9071], ["O", 0.943, 0.7486, 0.7451], ["Si", 0.2273, 0.6195, 0.9058], ["O", 0.2993, 0.5315, 0.9211], ["Si", 0.4474, 0.6852, 0.8596], ["O", 0.1903, 0.6048, 0.6946], ["O", 0.9797, 0.7243, 0.6939], ["O", 0.9583, 0.9512, 0.7096], ["O", 0.8006, 0.2786, 0.9235], ["O", 0.8033, 0.6169, 0.609], ["O", 0.6075, 0.4961, 0.6506], ["Si", 0.8717, 0.9283, 0.6326], ["O", 0.6711, 0.8478, 0.9653], ["O", 0.8137, 0.45, 0.6529], ["O", 0.2362, 0.9934, 0.912], ["O", 0.7739, 0.4743, 0.7649], ["O", 0.9984, 0.0265, 0.6098], ["Si", 0.3275, 0.9079, 0.73], ["Zr", 0.0228, 0.2678, 0.7489], ["O", 0.186, 0.3627, 0.9663], ["O", 0.6867, 0.1068, 0.8238], ["O", 0.4041, 0.5468, 0.84], ["O", 0.8054, 0.5796, 0.861], ["Zr", 0.6237, 0.3158, 0.7394], ["O", 0.5656, 0.3651, 0.8426], ["O", 0.4679, 0.4949, 0.9637], ["Si", 0.3181, 0.1473, 0.6424], ["Zr", 0.5064, 0.3276, 0.9372], ["Si", 0.7198, 0.4785, 0.6304], ["O", 0.0119, 0.7561, 0.928], ["O", 0.6526, 0.3397, 0.6091], ["Zr", 0.3869, 0.3625, 0.829], ["O", 0.4155, 0.0247, 0.7543], ["O", 0.9951, 0.489, 0.6068], ["O", 0.6708, 0.188, 0.7174], ["Si", 0.0844, 0.8369, 0.6401], ["O", 0.9874, 0.9628, 0.9639], ["O", 0.3125, 0.6593, 0.6098], ["O", 0.8617, 0.2076, 0.6111], ["O", 0.539, 0.1927, 0.9105], ["O", 0.4025, 0.5678, 0.6585], ["O", 0.4483, 0.9357, 0.707], ["O", 0.9967, 0.5317, 0.731], ["O", 0.7453, 0.3075, 0.8716], ["Si", 0.0219, 0.8477, 0.7167], ["O", 0.4289, 0.2946, 0.7436], ["Si", 0.1743, 0.592, 0.7282], ["O", 0.4592, 0.4816, 0.6091], ["O", 0.609, 0.2134, 0.7832], ["Si", 0.5236, 0.9913, 0.8361], ["Si", 0.1926, 0.8552, 0.9314], ["O", 0.467, 0.0551, 0.8606], ["Si", 0.4368, 0.0801, 0.786], ["O", 0.002, 0.5125, 0.9671], ["Si", 0.758, 0.2441, 0.8018], ["Si", 0.8717, 0.5763, 0.7398], ["Si", 0.504, 0.0206, 0.6447], ["Si", 0.6189, 0.0413, 0.6991], ["O", 0.1822, 0.9976, 0.6542], ["O", 0.3893, 0.3149, 0.9052], ["O", 0.9218, 0.8145, 0.6432], ["Zr", 0.9637, 0.54, 0.6805], ["O", 0.3533, 0.3932, 0.7891], ["O", 0.7592, 0.4879, 0.7137], ["O", 0.1518, 0.8477, 0.609], ["O", 0.5294, 0.0112, 0.9652], ["O", 0.1863, 0.4654, 0.7439], ["O", 0.3423, 0.6554, 0.9684], ["Si", 0.9119, 0.8153, 0.9448], ["Si", 0.445, 0.4615, 0.6432], ["O", 0.5168, 0.8402, 0.8436], ["O", 0.8332, 0.676, 0.9663], ["Si", 0.8823, 0.034, 0.6952], ["O", 0.7194, 0.855, 0.6137], ["O", 0.1446, 0.1861, 0.7594], ["Zr", 0.6887, 0.017, 0.9428], ["O", 0.6662, 0.0377, 0.9008], ["O", 0.5697, 0.6877, 0.8809], ["O", 0.6833, 0.363, 0.9655], ["O", 0.3366, 0.1523, 0.7917], ["O", 0.2634, 0.1938, 0.8522], ["Si", 0.3131, 0.2593, 0.7686], ["O", 0.8205, 0.8253, 0.9188], ["Si", 0.3214, 0.5095, 0.9535], ["O", 0.0522, 0.4215, 0.6541], ["O", 0.6419, 0.0713, 0.6656], ["O", 0.458, 0.1399, 0.6527], ["Si", 0.6854, 0.1981, 0.898]]}, "structure_after_r2scan": {"lattice_angstrom": [[9.228, 5.328, 0.0], [-9.228, 5.328, 0.0], [0.0, 0.0, 47.616]], "sites_fractional": [["Si", 0.9984, 0.4991, 0.5726], ["Si", 0.1621, 0.8331, 0.5752], ["Si", 0.9988, 0.0035, 0.5756], ["Si", 0.1633, 0.3342, 0.5744], ["Si", 0.329, 0.6647, 0.576], ["Si", 0.3307, 0.1639, 0.5749], ["Si", 0.4902, 0.4952, 0.5754], ["Si", 0.6752, 0.8347, 0.5785], ["Si", 0.5036, 0.0008, 0.577], ["Si", 0.6618, 0.332, 0.5743], ["Si", 0.8257, 0.6551, 0.5753], ["Si", 0.8359, 0.1728, 0.5759], ["C", 0.1654, 0.669, 0.5619], ["C", 0.334, 0.9978, 0.563], ["C", 0.1657, 0.1669, 0.5624], ["C", 0.3294, 0.5, 0.5617], ["C", 0.5032, 0.8324, 0.5651], ["C", 0.4956, 0.3318, 0.5618], ["C", 0.6626, 0.664, 0.5637], ["C", 0.8322, 0.0027, 0.5631], ["C", 0.6663, 0.1667, 0.5629], ["C", 0.8304, 0.496, 0.5608], ["C", 0.9932, 0.831, 0.5633], ["C", 0.9988, 0.3328, 0.5603], ["Si", 0.1668, 0.6674, 0.5225], ["Si", 0.334, 0.9994, 0.523], ["Si", 0.1663, 0.1668, 0.5227], ["Si", 0.3325, 0.4999, 0.5225], ["Si", 0.5012, 0.8331, 0.5238], ["Si", 0.499, 0.333, 0.5225], ["Si", 0.6656, 0.6665, 0.5233], ["Si", 0.8326, 0.0004, 0.5231], ["Si", 0.6669, 0.1666, 0.5229], ["Si", 0.8326, 0.4992, 0.522], ["Si", 0.9982, 0.8326, 0.5231], ["Si", 0.9995, 0.3327, 0.5218], ["C", 0.1667, 0.5, 0.5095], ["C", 0.3333, 0.8333, 0.5095], ["C", 0.1667, 1.0, 0.5095], ["C", 0.3333, 0.3333, 0.5095], ["C", 0.5, 0.6667, 0.5095], ["C", 0.5, 0.1667, 0.5095], ["C", 0.6667, 0.5, 0.5095], ["C", 0.8333, 0.8333, 0.5095], ["C", 0.6667, 1.0, 0.5095], ["C", 0.8333, 0.3333, 0.5095], ["C", 0.0, 0.6667, 0.5095], ["C", 0.0, 0.1667, 0.5095], ["Si", 0.1667, 0.5, 0.4698], ["Si", 0.3333, 0.8333, 0.4698], ["Si", 0.1667, 1.0, 0.4698], ["Si", 0.3333, 0.3333, 0.4698], ["Si", 0.5, 0.6667, 0.4698], ["Si", 0.5, 0.1667, 0.4698], ["Si", 0.6667, 0.5, 0.4698], ["Si", 0.8333, 0.8333, 0.4698], ["Si", 0.6667, 1.0, 0.4698], ["Si", 0.8333, 0.3333, 0.4698], ["Si", 0.0, 0.6667, 0.4698], ["Si", 0.0, 0.1667, 0.4698], ["C", 0.1667, 0.6667, 0.4565], ["C", 0.3333, 0.0, 0.4565], ["C", 0.1667, 0.1667, 0.4565], ["C", 0.3333, 0.5, 0.4565], ["C", 0.5, 0.8333, 0.4565], ["C", 0.5, 0.3333, 0.4565], ["C", 0.6667, 0.6667, 0.4565], ["C", 0.8333, 0.0, 0.4565], ["C", 0.6667, 0.1667, 0.4565], ["C", 0.8333, 0.5, 0.4565], ["C", 0.0, 0.8333, 0.4565], ["C", 0.0, 0.3333, 0.4565], ["Si", 0.1667, 0.6667, 0.4169], ["Si", 0.3333, 0.0, 0.4169], ["Si", 0.1667, 0.1667, 0.4169], ["Si", 0.3333, 0.5, 0.4169], ["Si", 0.5, 0.8333, 0.4169], ["Si", 0.5, 0.3333, 0.4169], ["Si", 0.6667, 0.6667, 0.4169], ["Si", 0.8333, 0.0, 0.4169], ["Si", 0.6667, 0.1667, 0.4169], ["Si", 0.8333, 0.5, 0.4169], ["Si", 0.0, 0.8333, 0.4169], ["Si", 0.0, 0.3333, 0.4169], ["C", 1.0, 0.5, 0.4038], ["C", 0.1667, 0.8333, 0.4038], ["C", 0.0, 0.0, 0.4038], ["C", 0.1667, 0.3333, 0.4038], ["C", 0.3333, 0.6667, 0.4038], ["C", 0.3333, 0.1667, 0.4038], ["C", 0.5, 0.5, 0.4038], ["C", 0.6667, 0.8333, 0.4038], ["C", 0.5, 1.0, 0.4038], ["C", 0.6667, 0.3333, 0.4038], ["C", 0.8333, 0.6667, 0.4038], ["C", 0.8333, 0.1667, 0.4038], ["Si", 1.0, 0.5, 0.364], ["Si", 0.1667, 0.8333, 0.364], ["Si", 0.0, 0.0, 0.364], ["Si", 0.1667, 0.3333, 0.364], ["Si", 0.3333, 0.6667, 0.364], ["Si", 0.3333, 0.1667, 0.364], ["Si", 0.5, 0.5, 0.364], ["Si", 0.6667, 0.8333, 0.364], ["Si", 0.5, 1.0, 0.364], ["Si", 0.6667, 0.3333, 0.364], ["Si", 0.8333, 0.6667, 0.364], ["Si", 0.8333, 0.1667, 0.364], ["C", 0.1667, 0.6667, 0.3508], ["C", 0.3333, 0.0, 0.3508], ["C", 0.1667, 0.1667, 0.3508], ["C", 0.3333, 0.5, 0.3508], ["C", 0.5, 0.8333, 0.3508], ["C", 0.5, 0.3333, 0.3508], ["C", 0.6667, 0.6667, 0.3508], ["C", 0.8333, 0.0, 0.3508], ["C", 0.6667, 0.1667, 0.3508], ["C", 0.8333, 0.5, 0.3508], ["C", 0.0, 0.8333, 0.3508], ["C", 0.0, 0.3333, 0.3508], ["H", 0.1667, 0.6667, 0.3283], ["H", 0.3333, 0.0, 0.3283], ["H", 0.1667, 0.1667, 0.3283], ["H", 0.3333, 0.5, 0.3283], ["H", 0.5, 0.8333, 0.3283], ["H", 0.5, 0.3333, 0.3283], ["H", 0.6667, 0.6667, 0.3283], ["H", 0.8333, 0.0, 0.3283], ["H", 0.6667, 0.1667, 0.3283], ["H", 0.8333, 0.5, 0.3283], ["H", 0.0, 0.8333, 0.3283], ["H", 0.0, 0.3333, 0.3283], ["Si", 0.0019, 0.5019, 0.001], ["Si", 0.1743, 0.8373, 0.9997], ["Si", 0.998, 0.9921, 0.9986], ["Si", 0.1668, 0.3335, 0.0008], ["Si", 0.3359, 0.6672, 0.0022], ["Si", 0.3379, 0.1681, 0.9989], ["Si", 0.4966, 0.4988, 0.0002], ["Si", 0.6672, 0.8345, 0.9998], ["Si", 0.5058, 0.0029, 0.9995], ["Si", 0.6715, 0.337, 0.9996], ["Si", 0.8331, 0.6658, 0.0012], ["Si", 0.838, 0.1663, 0.0011], ["C", 0.1695, 0.6691, 0.0133], ["C", 0.3386, 0.0031, 0.0128], ["C", 0.1658, 0.1633, 0.0111], ["C", 0.3338, 0.4987, 0.0147], ["C", 0.5019, 0.8352, 0.0135], ["C", 0.5024, 0.3355, 0.0126], ["C", 0.6648, 0.6657, 0.0124], ["C", 0.8361, 0.9976, 0.0134], ["C", 0.6708, 0.1697, 0.013], ["C", 0.8351, 0.5015, 0.0138], ["C", 0.0033, 0.8316, 0.013], ["C", 0.0021, 0.3346, 0.0136], ["Si", 0.167, 0.6674, 0.053], ["Si", 0.3346, 0.0007, 0.0526], ["Si", 0.1659, 0.1654, 0.0521], ["Si", 0.3336, 0.4995, 0.0536], ["Si", 0.5006, 0.8341, 0.0529], ["Si", 0.5004, 0.3338, 0.0526], ["Si", 0.6657, 0.6662, 0.0527], ["Si", 0.8339, 0.9992, 0.0528], ["Si", 0.667, 0.1672, 0.0527], ["Si", 0.8334, 0.5001, 0.0531], ["Si", 0.0008, 0.8331, 0.0527], ["Si", 0.0002, 0.3334, 0.0531], ["C", 0.1667, 0.5, 0.066], ["C", 0.3333, 0.8333, 0.066], ["C", 0.1667, 1.0, 0.066], ["C", 0.3333, 0.3333, 0.066], ["C", 0.5, 0.6667, 0.066], ["C", 0.5, 0.1667, 0.066], ["C", 0.6667, 0.5, 0.066], ["C", 0.8333, 0.8333, 0.066], ["C", 0.6667, 1.0, 0.066], ["C", 0.8333, 0.3333, 0.066], ["C", 0.0, 0.6667, 0.066], ["C", 0.0, 0.1667, 0.066], ["Si", 0.1667, 0.5, 0.1058], ["Si", 0.3333, 0.8333, 0.1058], ["Si", 0.1667, 1.0, 0.1058], ["Si", 0.3333, 0.3333, 0.1058], ["Si", 0.5, 0.6667, 0.1058], ["Si", 0.5, 0.1667, 0.1058], ["Si", 0.6667, 0.5, 0.1058], ["Si", 0.8333, 0.8333, 0.1058], ["Si", 0.6667, 1.0, 0.1058], ["Si", 0.8333, 0.3333, 0.1058], ["Si", 0.0, 0.6667, 0.1058], ["Si", 0.0, 0.1667, 0.1058], ["C", 0.1667, 0.6667, 0.119], ["C", 0.3333, 0.0, 0.119], ["C", 0.1667, 0.1667, 0.119], ["C", 0.3333, 0.5, 0.119], ["C", 0.5, 0.8333, 0.119], ["C", 0.5, 0.3333, 0.119], ["C", 0.6667, 0.6667, 0.119], ["C", 0.8333, 0.0, 0.119], ["C", 0.6667, 0.1667, 0.119], ["C", 0.8333, 0.5, 0.119], ["C", 0.0, 0.8333, 0.119], ["C", 0.0, 0.3333, 0.119], ["Si", 0.1667, 0.6667, 0.1586], ["Si", 0.3333, 0.0, 0.1586], ["Si", 0.1667, 0.1667, 0.1586], ["Si", 0.3333, 0.5, 0.1586], ["Si", 0.5, 0.8333, 0.1586], ["Si", 0.5, 0.3333, 0.1586], ["Si", 0.6667, 0.6667, 0.1586], ["Si", 0.8333, 0.0, 0.1586], ["Si", 0.6667, 0.1667, 0.1586], ["Si", 0.8333, 0.5, 0.1586], ["Si", 0.0, 0.8333, 0.1586], ["Si", 0.0, 0.3333, 0.1586], ["C", 1.0, 0.5, 0.1717], ["C", 0.1667, 0.8333, 0.1717], ["C", 0.0, 0.0, 0.1717], ["C", 0.1667, 0.3333, 0.1717], ["C", 0.3333, 0.6667, 0.1717], ["C", 0.3333, 0.1667, 0.1717], ["C", 0.5, 0.5, 0.1717], ["C", 0.6667, 0.8333, 0.1717], ["C", 0.5, 1.0, 0.1717], ["C", 0.6667, 0.3333, 0.1717], ["C", 0.8333, 0.6667, 0.1717], ["C", 0.8333, 0.1667, 0.1717], ["Si", 1.0, 0.5, 0.2115], ["Si", 0.1667, 0.8333, 0.2115], ["Si", 0.0, 0.0, 0.2115], ["Si", 0.1667, 0.3333, 0.2115], ["Si", 0.3333, 0.6667, 0.2115], ["Si", 0.3333, 0.1667, 0.2115], ["Si", 0.5, 0.5, 0.2115], ["Si", 0.6667, 0.8333, 0.2115], ["Si", 0.5, 1.0, 0.2115], ["Si", 0.6667, 0.3333, 0.2115], ["Si", 0.8333, 0.6667, 0.2115], ["Si", 0.8333, 0.1667, 0.2115], ["C", 0.1667, 0.6667, 0.2248], ["C", 0.3333, 0.0, 0.2248], ["C", 0.1667, 0.1667, 0.2248], ["C", 0.3333, 0.5, 0.2248], ["C", 0.5, 0.8333, 0.2248], ["C", 0.5, 0.3333, 0.2248], ["C", 0.6667, 0.6667, 0.2248], ["C", 0.8333, 0.0, 0.2248], ["C", 0.6667, 0.1667, 0.2248], ["C", 0.8333, 0.5, 0.2248], ["C", 0.0, 0.8333, 0.2248], ["C", 0.0, 0.3333, 0.2248], ["H", 0.1667, 0.6667, 0.2472], ["H", 0.3333, 0.0, 0.2472], ["H", 0.1667, 0.1667, 0.2472], ["H", 0.3333, 0.5, 0.2472], ["H", 0.5, 0.8333, 0.2472], ["H", 0.5, 0.3333, 0.2472], ["H", 0.6667, 0.6667, 0.2472], ["H", 0.8333, 0.0, 0.2472], ["H", 0.6667, 0.1667, 0.2472], ["H", 0.8333, 0.5, 0.2472], ["H", 0.0, 0.8333, 0.2472], ["H", 0.0, 0.3333, 0.2472], ["O", 0.3863, 0.8516, 0.6528], ["O", 0.7005, 0.4983, 0.918], ["O", 0.5303, 0.0148, 0.6111], ["O", 0.3331, 0.2919, 0.6533], ["O", 0.4019, 0.9319, 0.8102], ["Si", 0.0067, 0.352, 0.6217], ["O", 0.264, 0.7575, 0.9213], ["O", 0.18, 0.8989, 0.7208], ["O", 0.8444, 0.1556, 0.9673], ["O", 0.7852, 0.368, 0.82], ["O", 0.0967, 0.6933, 0.6527], ["O", 0.1433, 0.3397, 0.6087], ["O", 0.6992, 0.932, 0.7063], ["O", 0.8534, 0.2221, 0.7804], ["O", 0.321, 0.1525, 0.6086], ["O", 0.2875, 0.6402, 0.8753], ["Zr", 0.7236, 0.6467, 0.8908], ["Zr", 0.2764, 0.6417, 0.6503], ["Zr", 0.8799, 0.4734, 0.9339], ["O", 0.8704, 0.0005, 0.6612], ["O", 0.1952, 0.8563, 0.9657], ["O", 0.2461, 0.7124, 0.744], ["O", 0.3576, 0.182, 0.9651], ["Si", 0.72, 0.3936, 0.8491], ["O", 0.9443, 0.1648, 0.7106], ["Zr", 0.3491, 0.1261, 0.8827], ["O", 0.0408, 0.5151, 0.9068], ["O", 0.924, 0.7157, 0.7451], ["Si", 0.2147, 0.6032, 0.906], ["O", 0.291, 0.5193, 0.9214], ["Si", 0.4365, 0.6668, 0.861], ["O", 0.1835, 0.5845, 0.6946], ["O", 0.9529, 0.6938, 0.6936], ["O", 0.9464, 0.9261, 0.7104], ["O", 0.7921, 0.2653, 0.924], ["O", 0.804, 0.613, 0.6087], ["O", 0.6109, 0.4917, 0.6505], ["Si", 0.8694, 0.9162, 0.6323], ["O", 0.6699, 0.844, 0.9654], ["O", 0.8136, 0.439, 0.6513], ["O", 0.2291, 0.9818, 0.9123], ["O", 0.7604, 0.4391, 0.7647], ["O", 0.9962, 0.0181, 0.61], ["Si", 0.3111, 0.8726, 0.7303], ["Zr", 0.9978, 0.2341, 0.7496], ["O", 0.1824, 0.3573, 0.9666], ["O", 0.6713, 0.0854, 0.8246], ["O", 0.3945, 0.5332, 0.84], ["O", 0.7889, 0.5602, 0.8602], ["Zr", 0.6028, 0.2833, 0.7398], ["O", 0.5456, 0.3339, 0.8457], ["O", 0.4648, 0.4893, 0.9635], ["Si", 0.3203, 0.1429, 0.6422], ["Zr", 0.5008, 0.3182, 0.9373], ["Si", 0.7204, 0.4735, 0.6296], ["O", 0.0044, 0.7454, 0.9283], ["O", 0.6499, 0.3357, 0.6084], ["Zr", 0.3743, 0.3457, 0.8311], ["O", 0.3999, 0.9858, 0.755], ["O", 0.9964, 0.4846, 0.6066], ["O", 0.6555, 0.1525, 0.7201], ["Si", 0.0875, 0.8314, 0.6401], ["O", 0.9833, 0.9556, 0.9637], ["O", 0.3121, 0.6534, 0.6097], ["O", 0.8614, 0.2026, 0.6107], ["O", 0.5334, 0.1836, 0.9101], ["O", 0.4071, 0.5647, 0.6583], ["O", 0.4331, 0.9024, 0.7072], ["O", 0.9773, 0.503, 0.7285], ["O", 0.7421, 0.2921, 0.8718], ["Si", 0.0038, 0.8161, 0.7169], ["O", 0.4047, 0.2557, 0.7448], ["Si", 0.1554, 0.5603, 0.7278], ["O", 0.461, 0.4775, 0.609], ["O", 0.5833, 0.1833, 0.7842], ["Si", 0.5105, 0.9688, 0.8373], ["Si", 0.1844, 0.843, 0.9317], ["O", 0.453, 0.0334, 0.8614], ["Si", 0.4142, 0.0422, 0.7864], ["O", 0.9989, 0.5058, 0.967], ["Si", 0.7354, 0.2196, 0.8022], ["Si", 0.8503, 0.5433, 0.7389], ["Si", 0.5048, 0.0142, 0.6446], ["Si", 0.6044, 0.0109, 0.7002], ["O", 0.1846, 0.9929, 0.6539], ["O", 0.3837, 0.3036, 0.9051], ["O", 0.9242, 0.8063, 0.6431], ["Zr", 0.9623, 0.5243, 0.6788], ["O", 0.338, 0.3529, 0.7909], ["O", 0.729, 0.4556, 0.7144], ["O", 0.1525, 0.8399, 0.6091], ["O", 0.5278, 0.0083, 0.9652], ["O", 0.1608, 0.4299, 0.7434], ["O", 0.3397, 0.6501, 0.9682], ["Si", 0.9055, 0.8074, 0.9449], ["Si", 0.4487, 0.4574, 0.643], ["O", 0.5117, 0.8224, 0.8454], ["O", 0.8264, 0.6691, 0.9664], ["Si", 0.8674, 0.0051, 0.6955], ["O", 0.7183, 0.8459, 0.6133], ["O", 0.1205, 0.1546, 0.7609], ["Zr", 0.6884, 0.014, 0.9434], ["O", 0.6595, 0.0249, 0.901], ["O", 0.555, 0.6637, 0.8825], ["O", 0.68, 0.3564, 0.9653], ["O", 0.3011, 0.0991, 0.7908], ["O", 0.2474, 0.1746, 0.8529], ["Si", 0.2885, 0.2173, 0.7699], ["O", 0.8155, 0.8153, 0.9184], ["Si", 0.3178, 0.5031, 0.9538], ["O", 0.0524, 0.4134, 0.6533], ["O", 0.6348, 0.0565, 0.6672], ["O", 0.4608, 0.1354, 0.6522], ["Si", 0.6782, 0.1845, 0.8983]]}, "definitions": "The barrier for holes is the channel's valence edge less the insulator's, and that for electrons is the insulator's conduction edge less the channel's. By our own rule, the glass's valence edge passes over one filled level for every 20 anions, which in oxides usually puts it 0.2 to 0.7 eV under the highest, and with nitrogen can put it further. Its conduction edge passes over up to as many empty levels that are spread over fewer than ten atoms.", "run_times": ["r²SCAN and HSE06 on the channel's crystal (8 atoms): 8 s on 16 vCPUs (Intel Xeon).", "melt, quench and vibrations of the glass with PET-MAD, 6 runs (111 atoms): 1,100 to 2,789 s each on 4 vCPUs (AMD EPYC, Intel Xeon).", "r²SCAN relaxation of the glass in the DFT code, 6 runs (111 atoms): 137 to 367 s each on 16 vCPUs (AMD EPYC, Intel Xeon).", "levels of the glass in the DFT code, once with HSE06 and twice with dielectric-dependent PBE0, 6 runs (111 atoms): 236 to 490 s each on 16 vCPUs (AMD EPYC, Intel Xeon).", "melt and quench of the insulator on the channel with PET-MAD, 10 runs (282 atoms): 1,177 to 1,919 s each on 16 vCPUs (AMD EPYC).", "r²SCAN relaxation of the stack in the DFT code, 10 runs (378 atoms): 155 to 318 s each on 16 vCPUs (AMD EPYC, Intel Xeon)."]}